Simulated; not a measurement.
{"formula": "MgAl2Se2S2", "space_group": "R-3m", "property": "large polarons", "method": {"name": "r²SCAN+rVV10, by Fröhlich's model and Feynman's solution of it, from the band masses, the Born charges and the vibrations at Γ, with the response to a field in r²SCAN", "program": "dft", "known_error": "In our tests on six simple semiconductors and halides, the electrons' coupling lay within 20% of the value that follows from measurements in five (listed by Devreese, arXiv:cond-mat/0004497) and was half of it in CuCl (whose measured phonon we took from memory), and holes, edges of d or f bands and compounds of Pb, Bi or Po weren't tested."}, "notes": ["Spin–orbit coupling is left out. Where an edge is made of the levels of Se, other than s levels, it can change that carrier's mass severalfold, and the other values change with the mass.", "Masses are in electron masses, at the polar phonons' energy from each band edge, and α is the Fröhlich coupling. The model leaves out short-range forces, which can trap a carrier whatever its α.", "Here k is in the reciprocal vectors of the cell that is given.", "The remaining notes are on the crystal's structure and ground state.", "The gap in r²SCAN+rVV10 is typically 20 to 30% too narrow, by our tests."], "structure": {"cell": {"a": 3.799, "c": 37.658}, "sites": [["Mg", "3a", 0, 0, 0], ["Al", "6c", 0, 0, 0.2403], ["Se", "6c", 0, 0, 0.1218], ["S", "6c", 0, 0, 0.2977]], "relaxed_in": "r²SCAN+rVV10", "starting_structure": "a calculated one, made by putting other elements into a structure from the Materials Project or the Crystallography Open Database and relaxing it with the learned potential PET-OMat"}, "values": {"electron_frohlich_coupling": 1.0, "electron_polaron_binding_meV": 45, "electron_polaron_mass_m_e": 0.54, "hole_frohlich_coupling": 2.5, "hole_polaron_binding_meV": 118, "hole_polaron_mass_m_e": null, "mean_longitudinal_polar_phonon_meV": 45}, "ground_state": {"method": "r²SCAN+rVV10", "program": "dft", "energy_above_hull_meV_per_atom": 2, "magnetic_order": "none"}, "notes_on_the_results": {"notes": ["ε∞ is 4.86 and ε₀ is 7.94, and 1/ε∞ − 1/ε₀, as a mean over directions, is 0.0780. The longitudinal polar modes that screen most lie between 40 and 70 meV.", "Electrons, at the zone-boundary point k = (0.5, 0, 0.5): the conductivity mass is 0.43, and α uses ⟨√m⟩² = 0.53. Summed over the polar modes, α is 1.00, and with a mean phonon of 45 meV the length √(ħ/2mω) is 12.6 Å. The polaron is bound by 45.4 meV, and its mass is 0.54. With the band's anisotropy, the coupling adds to the polaron's mass, to first order, as α = 1.32 would in a round band. By direction and band, the masses run from about 0.19 to 1.4 or more, so one mass stands for them only roughly. Another valley at Γ, 0.07 eV further from the gap, is left out.", "Holes, at Γ: the conductivity mass is 3.1, and α uses ⟨√m⟩² = 3.7, over 2 bands. Summed over the polar modes, α is 2.50, and with a mean phonon of 46 meV the length √(ħ/2mω) is 4.7 Å. The polaron is bound by 118 meV, and its mass is 6.6. With the band's anisotropy, the coupling adds to the polaron's mass, to first order, as α = 3.50 would in a round band. The bands' mixing, which is left out, would make the polaron heavier. By direction and band, the masses run from about 0.37 to 63 or more, so one mass stands for them only roughly. So heavy a carrier, with so short a length, may really be a small polaron, which this model doesn't describe. The band is no ellipsoid, and by a rough estimate its warping could change the polaron's mass by over a fifth. So the polaron's mass counts as no value.", "Each band within 0.12 eV of an edge is calculated out to 0.4 Å⁻¹ from it, and interpolated smoothly between the calculated directions. The conductivity mass is from the carriers' mean squared speed in those bands, by Boltzmann's weights. Their kT is set to two fifths of the phonons' energy, so that a parabolic band's current would be carried at that energy.", "For the coupling and the range of masses, a band is taken as a parabola in each direction, which understates α and the polaron's mass where it flattens further out. Where it doesn't reach the phonons' energy, the parabola is fitted where it comes nearest to that, and is rough. In the coupling, a split-off band counts by its Boltzmann factor at 300 K, or is left out if it's over 0.04 eV away and flat in some direction. A polaron's mass is the conductivity mass times the factor that Feynman's whole solution gives for the ellipsoid that best fits its band."]}, "run_times": {"this_property": ["r²SCAN+rVV10 finite-difference Γ-point phonons with their ground state (7 atoms, 98 k-points): 18 s on 16 vCPUs (AMD EPYC).", "r²SCAN DFPT permittivity and Born charges with their ground state (7 atoms, 98 k-points, further k-points of its own for the field's response): 33 s on 4 vCPUs (AMD EPYC).", "r²SCAN+rVV10 single point with band energies, 5 runs (7 atoms, 100 k-points): from 6 s (bands at 3 k-points) to 14 s (bands at 169 k-points) on 4 vCPUs, summing to 49 s.", "Together these used 10 vCPU-minutes."]}}